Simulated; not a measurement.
{"formula": "SrCaO2", "space_group": "I4_1/amd", "property": "large polarons", "method": {"name": "r²SCAN, by Fröhlich's model and Feynman's solution of it, from the band masses, the Born charges and the vibrations at Γ", "program": "dft", "known_error": "In our tests on six simple semiconductors and halides, the electrons' coupling lay within 20% of the value that follows from measurements in five (listed by Devreese, arXiv:cond-mat/0004497) and was half of it in CuCl (whose measured phonon we took from memory), and holes, edges of d or f bands and compounds of Pb, Bi or Po weren't tested."}, "notes": ["Masses are in electron masses, at the polar phonons' energy from each band edge, and α is the Fröhlich coupling. The model leaves out short-range forces, which can trap a carrier whatever its α.", "Here k is in the reciprocal vectors of the cell that is given.", "The remaining notes are on the crystal's structure and ground state.", "The gap in r²SCAN is typically 20 to 30% too narrow, by our tests."], "caution": "Some of these results are doubtful; see the notes after them.", "structure": {"origin_choice": 2, "cell": {"a": 5, "c": 9.926}, "sites": [["Sr", "4a", 0, 0.75, 0.125], ["Ca", "4b", 0, 0.25, 0.375], ["O", "8e", 0, 0.25, 0.1351]], "relaxed_in": "r²SCAN", "starting_structure": "a calculated one from the Alexandria database"}, "values": {"electron_frohlich_coupling": 2.7, "electron_polaron_binding_meV": 167, "electron_polaron_mass_m_e": 1.0, "hole_frohlich_coupling": 4.83, "hole_polaron_binding_meV": 310, "hole_polaron_mass_m_e": 8.8, "mean_longitudinal_polar_phonon_meV": 60}, "ground_state": {"method": "r²SCAN", "program": "dft", "energy_above_hull_meV_per_atom": 35, "magnetic_order": "none"}, "notes_on_the_results": {"notes": ["ε∞ is 3.53 and ε₀ is 20.1, and 1/ε∞ − 1/ε₀, as a mean over directions, is 0.233. The longitudinal polar modes that screen most lie between 39 and 65 meV.", "Electrons, at Γ: the conductivity mass is 0.55, and α uses ⟨√m⟩² = 0.58. Summed over the polar modes, α is 2.70, and with a mean phonon of 60 meV the length √(ħ/2mω) is 10.4 Å. The polaron is bound by 167 meV, and its mass is 1.0. Another valley at the zone-boundary point k = (0, 0, 1), 0.08 eV further from the gap, is left out.", "Holes, at Γ: the conductivity mass is 1.7, and α uses ⟨√m⟩² = 1.9, over 5 bands. Summed over the polar modes, α is 4.83, and with a mean phonon of 60 meV the length √(ħ/2mω) is 5.8 Å. The polaron is bound by 310 meV, and its mass is 8.8. With the band's anisotropy, the coupling is taken to add to the polaron's mass as α = 5.49 would in a round band. The bands' mixing, which is left out, would make the polaron heavier. By direction and band, the masses run from about 0.42 to 15 or more, so one mass stands for them only roughly. So heavy a carrier, with so short a length, may really be a small polaron, which this model doesn't describe.", "The remaining notes are on the crystal's structure and ground state.", "Another structure of this formula, one from Alexandria in space group R-3m, lies 6 meV per atom below the crystal."]}, "run_times": {"this_property": ["r²SCAN DFPT Γ-point phonons, permittivity and Born charges with their ground state (8 atoms, 75 k-points, further k-points of its own for the field's response): 26 s on 4 vCPUs (AMD EPYC).", "r²SCAN single point with band energies, 3 runs (8 atoms, 75 k-points): from 5 s (bands at 3 k-points) to 8 s (bands at 49 k-points) on 4 vCPUs (AMD EPYC), summing to 19 s.", "Together these used 3.0 vCPU-minutes."]}}